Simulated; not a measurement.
{"formula": "YOF", "space_group": "Pnma", "property": "effective masses", "method": {"name": "r²SCAN without spin–orbit coupling or phonons, as the bare bands' conductivity masses, averaged over each edge's carriers at 300 K", "program": "The DFT code and BoltzTraP2 26.3.1", "known_error": "In our tests against HSE06 with spin–orbit coupling, r²SCAN's mean masses were 8% off for the electrons of 12 semiconductors and 13% off for the holes of nine, which were mostly too light."}, "notes": ["A carrier's mass is the harmonic mean over directions.", "The distance to the next band is the least at one k-point, among the states within 0.1 eV of the edge.", "Values are capped at 50 mₑ. A heavier mass is only rough, and the interpolation's noise can make it far too light.", "The remaining notes are on the crystal's structure and ground state.", "The gap in r²SCAN is typically 20 to 30% too narrow, by our tests."], "values": {"electron_mass_mₑ": 0.57, "electron_masses_by_direction_mₑ": {"along b": 0.48, "along c": 0.58, "along a": 0.7}, "electron_density_of_states_mass_mₑ": 0.57, "effective_density_of_conduction_states_at_300_K_per_cm3": 1.1e+19, "conduction_bottom_at": "Γ", "distance_to_the_next_conduction_band_eV": 0.45, "hole_mass_mₑ": 2.3, "hole_masses_by_direction_mₑ": {"along b": 1.6, "along c": 1.6, "along a": "over 50"}, "hole_density_of_states_mass_mₑ": 4.3, "effective_density_of_valence_states_at_300_K_per_cm3": 2.2e+20, "valence_top_at": "Γ", "distance_to_the_next_valence_band_eV": 0.0}, "structure": {"cell": {"a": 10.961, "b": 3.697, "c": 4.064}, "sites": [["Y", "4c", 0.1014, 0.25, 0.2467], ["O", "4c", 0.0165, 0.25, 0.7449], ["F", "4c", 0.2736, 0.25, 0.5884]], "relaxed_in": "r²SCAN", "starting_structure": "a calculated one from the Alexandria database"}, "ground_state": {"method": "r²SCAN", "program": "dft", "energy_above_hull_meV_per_atom": 19, "magnetic_order": "none"}, "notes_on_the_results": {"notes": ["Holes, whose edge lies at Γ: 1.55 mₑ along b, 1.62 along c and 64 along a, with a harmonic mean of 2.35. Their density-of-states mass, with all bands and valleys, is 4.28 mₑ. At the edge's own wavevector, the next band lies 0.04 eV lower. Among the states within 0.1 eV of the edge, that vertical distance falls to zero.", "The remaining notes are on the crystal's structure and ground state.", "The crystal lies 19 meV per atom above another structure of this formula, a measured one (COD 2106385) in space group R-3m."]}, "run_times": {"this_property": ["r²SCAN single point with band energies, 2 runs (12 atoms, 60 k-points): 6 s (bands at 70 k-points) and 6 s (bands at 25 k-points) on 4 vCPUs (AMD EPYC).", "r²SCAN single point with band energies, 4 runs (12 atoms, 60 k-points): from 7 s to 9 s (both of those: bands at 320 k-points) on 16 vCPUs (AMD EPYC), summing to 34 s.", "BoltzTraP2, band interpolation and Boltzmann transport (12 atoms, 6 bands, 610 irreducible k-points): 29 s on 4 vCPUs (AMD EPYC).", "Together these used 12 vCPU-minutes."]}}